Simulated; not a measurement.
{"formula": "Na2CePaSe4", "space_group": "P2/m", "property": "electric field gradients and quadrupole couplings", "method": {"name": "r²SCAN+rVV10", "program": "dft", "known_error": "In our tests on 74 crystals, none a known magnet or with a U, 83 quadrupole couplings lay typically 10% from the measured ones, but small ones can be far off, and in four salts with nearly degenerate d orbitals Fe's Mössbauer splittings were mostly 1.6 to 3 times too large."}, "notes": ["The gradients are for atoms at rest. Vzz is the tensor's principal value of largest size. A coupling is the size of eQVzz/h, for the isotope's tabulated quadrupole moment Q (Stone, IAEA, INDC(NDS)-0833, 2021). A site's number counts its element's sites in the structure's order.", "Spin–orbit coupling is left out, which can move the gradients at and beside Ce and Pa. In our tests it moved some heavy elements' by next to nothing, and Bi's in Bi₂Se₃ by over half.", "The gradients are those of the magnetic state, whose order, uneven filling of the orbitals or slight distortion can give a site a gradient or an asymmetry that the structure's symmetry forbids. Where it makes a site's atoms differ, the largest is given. An NQR line leaves out the hyperfine field of that order, which would split it.", "The remaining notes are on the crystal's structure and ground state.", "Few compounds of Pa have been made, so a missing competing phase is likelier than usual.", "r²SCAN leaves the 4f electron of trivalent Ce at the Fermi level, which can make an insulator a metal. A partly filled 4f shell has several states in r²SCAN, and a calculation can end in one that is up to 0.1 eV per atom above the lowest.", "A partly filled 5f shell has several states in r²SCAN, and a calculation can end in one that is up to 0.1 eV per atom above the lowest, with another gap and another ranking of the magnetic orders.", "r²SCAN puts the filled 5f levels of protactinium too high and the empty ones too low, which can close a gap, and then makes its magnetic order unreliable.", "r²SCAN+rVV10 can give a metal moments that are too large, or that the real one lacks, and can choose the wrong order."], "caution": "Some of these results are doubtful; see the notes after them.", "structure": {"cell": {"a": 7.329, "b": 4.199, "c": 7.336, "beta": 109.26}, "sites": [["Na", "1a", 0, 0, 0], ["Na", "1e", 0.5, 0.5, 0], ["Ce", "1f", 0, 0.5, 0.5], ["Pa", "1g", 0.5, 0, 0.5], ["Se", "2m", 0.2556, 0, 0.7429], ["Se", "2n", 0.259, 0.5, 0.2589]], "relaxed_in": "r²SCAN+rVV10", "starting_structure": "a calculated one from the Alexandria database"}, "values": {"sites": {"Na1": {"Vzz_1e21_V_per_m2": -0.08, "asymmetry": 0.14, "Vzz_axis": "at 44° to its shortest bond (to Se)", "isotope": "23Na", "quadrupole_coupling_size_MHz": 0.194, "highest_NQR_line_MHz": 0.097}, "Na2": {"Vzz_1e21_V_per_m2": 0.08, "asymmetry": 0.82, "Vzz_axis": "at 32° to its shortest bond (to Se)", "isotope": "23Na", "quadrupole_coupling_size_MHz": 0.208, "highest_NQR_line_MHz": 0.115}, "Ce": {"Vzz_1e21_V_per_m2": null}, "Pa": {"Vzz_1e21_V_per_m2": null}, "Se1": {"Vzz_1e21_V_per_m2": 1.01, "asymmetry": 0.99}, "Se2": {"Vzz_1e21_V_per_m2": 0.56, "asymmetry": 0.61}}}, "ground_state": {"method": "r²SCAN+rVV10", "program": "dft", "energy_above_hull_meV_per_atom": 37, "magnetic_order": "ferromagnetic", "kind_of_order_is_decided_in_this_method": false}, "notes_on_the_results": {"notes": ["In 10²¹ V/m², Vzz comes out as −2.5 (asymmetry 0.58) at Ce and +8.6 (asymmetry 0.79) at Pa. That isn't given as a value, since the f shell may be partly filled, and this calculation can't be relied on for which of its orbitals are filled.", "At Se1 and Se2, a coarser mesh of k-points may change the gradient by up to a quarter, or by 0.04 × 10²¹ V/m² where it is small.", "Where the asymmetry is near 1, Vzz's sign and axis say little.", "The remaining notes are on the crystal's structure and ground state.", "The ground state's moments on protactinium are the spins alone, without the orbital moments that spin–orbit coupling brings. The real moments on protactinium, and their order, may be quite different, or they may vanish.", "The magnetic order is undecided, since the lowest states are too close to rank with confidence.", "Spin–orbit coupling takes the ground state's density of states at the Fermi level from 0.25 to 0.33 per eV per atom."]}, "run_times": {"this_property": ["r²SCAN+rVV10 single point with electric field gradients, 2 runs (8 atoms, spin-polarised): 9.7 min (864 k-points) and 10 min (1,936 k-points) on 16 vCPUs (Intel Xeon)."]}}